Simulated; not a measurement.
{"formula": "CuZn2Cl6", "space_group": "C2/c", "property": "relaxed structure and formation energy", "method": {"name": "r²SCAN+U+rVV10 (U = 3 eV on Cu)", "program": "dft", "known_error": "On oxides, oxysalts and halides of mono- and divalent Cu in our tests, each left out of the fit of its elements' energies, it missed measured formation enthalpies by 0.02 eV per atom on average. Its competing phases and elements may have used any of our builds. Put on one zero, their energies agreed within 0.13 meV per atom in nine of ten, but about one magnetic run in fifty ended in another state."}, "notes": ["A learned potential took the relaxation's first steps, and DFT finished it. No distortion of lower symmetry was looked for, except any that an order of spins or orbitals brings, so the crystal may be unstable against one.", "The hull is built from a list of measured and predicted phases of these elements, in the same method. Most of those were relaxed by a learned potential and then loosely by DFT, which in a few left the potential's cell as it was.", "The energies of the metals with a U, and of O₂, F₂ and Cl₂, each have a shift that is fitted to measured formation enthalpies.", "A label such as Cl1 counts that element's sites, in the structure's order.", "The formation energy is relative to Cu's fitted energy, hcp Zn and Cl₂'s fitted energy.", "Our list of phases has no other structure of this formula, so none was compared.", "In our tests on five chlorides and bromides, the gap in r²SCAN with a U was up to 1.5 eV too narrow.", "r²SCAN+U+rVV10 can choose the wrong magnetic order, or give one to a crystal that really has none."], "caution": "Some of these results are doubtful; see the notes after them.", "values": {"formation_energy_eV_per_atom": -1.101, "energy_above_hull_meV_per_atom": 50, "band_gap_eV": 1.23, "gap_is_direct": true, "least_direct_gap_eV": 1.23, "density_g_per_cm3": 3.2, "volume_Å3_per_atom": 23.44, "magnetic_order": "ferromagnetic", "kind_of_order_is_decided_in_this_method": false, "net_moment_μB_per_formula_unit": 1.0, "dimensions_of_bonding": 3, "is_polar": false, "nearest_neighbours_Å": {"Cu–Cl": 2.25, "Zn–Cl": 2.26}, "neighbours": {"Cu": "4 Cl (2 at 2.25 and 2 at 2.26 Å) [CuCl₄, with angles of 95, 100, 134 and 141°]", "Zn": "4 Cl (2 at 2.26, 1 at 2.27 and 1 at 2.29 Å) [ZnCl₄ tetrahedron, angles 103 to 121°]", "Cl1": "1 Cu at 2.25 Å and 1 Zn at 2.27 Å (Cu–Cl–Zn 105°)", "Cl2": "1 Zn at 2.26 Å and 1 Cu at 2.26 Å (Zn–Cl–Cu 120°)", "Cl3": "2 Zn at 2.26 and 2.29 Å (111° apart)"}, "shortest_distances_of_other_pairs_Å": {"Cu–Zn": 3.6, "Zn–Zn": 3.75}, "lowest_mixture_of_other_formulas": [{"formula": "ZnCl2", "space_group": "P4_2/nmc", "share_of_atoms": 0.667, "formation_energy_eV_per_atom": -1.349, "structure_is_from": "the Materials Project"}, {"formula": "CuCl2", "space_group": "C2/m", "share_of_atoms": 0.333, "formation_energy_eV_per_atom": -0.754, "structure_is_from": "the Materials Project"}], "energy_above_that_mixture_meV_per_atom": 50}, "structure": {"cell": {"a": 13.221, "b": 11.249, "c": 6.225, "beta": 114.28}, "sites": [["Cu", "4e", 0, 0.1729, 0.25], ["Zn", "8f", 0.1956, 0.4073, 0.3137], ["Cl", "8f", 0.1202, 0.2399, 0.1057], ["Cl", "8f", 0.1201, 0.0945, 0.5961], ["Cl", "8f", 0.1312, 0.423, 0.5974]], "relaxed_in": "r²SCAN+U+rVV10 (U = 3 eV on Cu)", "before_relaxation": {"source": "a calculated one from the Alexandria database", "space_group": "C2/c", "cell": {"a": 13.985, "b": 11.932, "c": 6.676, "beta": 117.52}, "sites": [["Cu", "4e", 0, 0.1873, 0.25], ["Zn", "8f", 0.2027, 0.4066, 0.313], ["Cl", "8f", 0.1172, 0.2448, 0.1253], ["Cl", "8f", 0.1184, 0.1118, 0.5896], ["Cl", "8f", 0.1422, 0.4397, 0.5736]]}}, "notes_on_the_results": {"notes": ["The lowest orders that were compared lie within 1 meV per magnetic atom of each other, so in this method the crystal would order only below about 10 K, if at all, unless other pairs of spins couple more strongly.", "Through its 4 Cl, Cu shares corners with 4 Zn. Through its 4 Cl, Zn shares corners with 2 Cu and 2 Zn (Zn–Cl–Zn 111°).", "The magnetic order is undecided, since the lowest states are too close to rank with confidence.", "Occupations of the d shells' natural orbitals, out of 1 for each spin, with U = 3 eV on Cu: Cu, majority 1.00 × 3, 0.99 × 2 and minority 1.00 × 3, 0.99, 0.43.", "The electrons with a U may settle in several states, and this is the lowest that a search found in this cell.", "The band gap is direct, at Γ. Both edges of the gap belong to the minority spin."]}, "run_times": {"relaxation_and_ground_state": ["The learned potential PET-MAD, first guess at the structure, which DFT may not use (18 atoms): 12 s on 4 vCPUs (Intel Xeon).", "r²SCAN+U+rVV10 single point, 21 runs (spin-polarised): from 12 s (18 atoms, 24 k-points) to 1.9 min (36 atoms, 48 k-points, light settings) on 16 vCPUs (Intel Xeon), summing to 13 min.", "r²SCAN+U+rVV10 single point, 3 runs (18 atoms, light settings): from 22 s (24 k-points) to 39 s (18 k-points, spin-polarised) on 4 vCPUs (Intel Xeon), summing to 87 s.", "r²SCAN+U+rVV10 search for the lowest filling of the orbitals, 2 runs (18 atoms, 12 k-points, spin-polarised, light settings): 84 s to 3.8 min each on 4 vCPUs (Intel Xeon).", "r²SCAN+U+rVV10 relaxation (18 atoms, 24 k-points, spin-polarised, 7 steps): 33 s on 16 vCPUs (Intel Xeon).", "r²SCAN+U+rVV10 single point with band energies, 2 runs (18 atoms, 96 k-points, spin-polarised): 44 s (bands at 67 k-points) and 56 s (bands at 20 k-points) on 16 vCPUs (Intel Xeon).", "Together these used 4.4 vCPU-hours."]}}